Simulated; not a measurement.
{"formula": "RbU(BO3)2", "space_group": "R-3", "property": "effective masses", "method": {"name": "r²SCAN+U without spin–orbit coupling or phonons, as the bare bands' conductivity masses, averaged over each edge's carriers at 300 K", "program": "The DFT code and BoltzTraP2 26.3.1"}, "notes": ["A carrier's mass is the harmonic mean over directions.", "The distance to the next band is the least at one k-point, among the states within 0.1 eV of the edge.", "The masses are averaged over magnetic domains.", "The moments are held in their order, which a real crystal may have lost at 300 K. Another order, even of nearly the same energy, can halve or double a heavy mass.", "Values are capped at 50 mₑ. A heavier mass is only rough, and the interpolation's noise can make it far too light.", "These masses can depend strongly on the U, and with the same U two codes differed by a quarter in one of our tests. Real carriers in such a crystal may hop as small polarons, which are left out.", "In reality an actinide's 5f bands are much changed by spin–orbit coupling and by correlation, which are left out, so the figures for any edge that is made of them are only a rough guide.", "The remaining notes are on the crystal's structure and ground state.", "The ground state's moments on uranium are the spins alone, without the orbital moments that spin–orbit coupling brings. The real moments on uranium, and their order, may be quite different, or they may vanish.", "In our tests on UO₂, CeO₂ and CeF₃, the gap in r²SCAN+U was about 1 to 3 eV too narrow (against the measured gaps in Chen and Kaltsoyannis, J. Phys. Chem. C 126, 11426, 2022; Lukens et al., Chemical Science, 2023; and Itoh et al., Journal of Luminescence, 2009).", "With spin–orbit coupling a gap in r²SCAN+U is usually too narrow, so it needn't be nearer the real one than the gap without.", "r²SCAN+U can choose the wrong magnetic order, or give one to a crystal that really has none."], "caution": "Some of these results are doubtful; see the notes after them.", "values": {"electron_mass_mₑ": 2.2, "electron_masses_by_direction_mₑ": {"in the ab plane": 1.6, "along c": 9.1}, "electron_density_of_states_mass_mₑ": 2.5, "effective_density_of_conduction_states_at_300_K_per_cm3": 9.8e+19, "distance_to_the_next_conduction_band_of_its_spin_eV": 0.13, "hole_mass_mₑ": "over 50", "hole_masses_by_direction_mₑ": {"in the ab plane": "over 50", "along c": "over 50"}, "hole_density_of_states_mass_mₑ": 35, "effective_density_of_valence_states_at_300_K_per_cm3": 5.3e+21, "distance_to_the_next_valence_band_of_its_spin_eV": 0.53}, "structure": {"cell": {"a": 5.349, "c": 18.005}, "sites": [["Rb", "3a", 0, 0, 0], ["U", "3b", 0, 0, 0.5], ["B", "6c", 0, 0, 0.235], ["O", "18f", 0.0416, 0.4752, 0.9024]], "relaxed_in": "r²SCAN+U (U = 1 eV on uranium)", "starting_structure": "a calculated one from the Alexandria database"}, "ground_state": {"method": "r²SCAN+U", "program": "dft", "energy_above_hull_meV_per_atom": 12, "magnetic_order": "antiferromagnetic", "kind_of_order_is_decided_in_this_method": false}, "notes_on_the_results": {"notes": ["Holes: 810 mₑ in the ab plane and 23000 along c, with a harmonic mean of 1200. Their density-of-states mass, with all bands and valleys, is 35.4 mₑ. At the edge's own wavevector, the next band of its spin lies 0.88 eV lower. Among the states within 0.1 eV of the edge, that vertical distance falls to about 0.53 eV.", "The magnetic cell is twice as large as the crystal's primitive cell. That folds the bands, so the next band can be the same one, brought from another wavevector.", "The remaining notes are on the crystal's structure and ground state.", "The magnetic order is undecided, since the lowest states are too close to rank with confidence.", "The gap depends on the order: in r²SCAN+U and on the same k-points, another state, with a net moment of 1.0 μB per formula unit, has a gap that is 0.20 eV narrower."], "on_the_method": {"known_error": "We have no test on magnets or on bands as narrow as its holes', whose masses depend strongly on the functional and the U, and whose real carriers often hop as small polarons."}}, "run_times": {"this_property": ["r²SCAN+U single point with band energies, 5 runs (20 atoms, 144 k-points, spin-polarised): from 53 s (bands at 132 k-points) to 2.0 min (bands at 320 k-points) on 16 vCPUs (Intel Xeon), summing to 6.8 min.", "BoltzTraP2, band interpolation and Boltzmann transport (20 atoms, 18 bands, 494 irreducible k-points): 11 s on 4 vCPUs (AMD EPYC).", "Together these used 1.8 vCPU-hours."]}}